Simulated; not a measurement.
{"material": "Hf on AlN(0001)", "family": "contacts to nitride semiconductors", "design": {"semiconductor": "AlN", "face": "(0001)", "contact": "Hf"}, "name": "Hf on AlN(0001)", "semiconductor": "AlN", "semiconductor_face": "(0001)", "contact": "Hf", "contact_structure": "hcp", "contact_space_group": "P6_3/mmc", "spin": "none, so any magnetic order is left out", "terminating_element": null, "segregated_element": null, "method": "Periodic cells of alternating semiconductor and contact, each with two interfaces and its own orientation of the contact, which takes the strain. The learned potential PET-MAD chose each cell's endings and arrangement. Our DFT code then relaxed all but the semiconductor's middle in r²SCAN (with that build's own PAW datasets, at 510 eV). That build's own runs of the bulk crystals set its energies and levels against tables of the crystals' lattices, energies of formation and HSE06 band edges. Those tables and the comparison with measurements were made beforehand, with older builds of our DFT code. A barrier joins r²SCAN's Fermi level to the bulk's HSE06 band edges through the electrostatic potential in that middle, with spin–orbit coupling in the valence edge. It is the named face's, and the interface energy is the mean of that face's and the opposite one's. The interface energy is against the bulk semiconductor and the strained contact, whose strain energy is the learned potential's, at the chemical potentials given, which are in the middle of any range that is left free, and against the pure element for any added atoms. That with no reservoir has each cell at the potentials that favour it least, of those that the two crystals allow. A relaxation has settled once its forces are under 0.12 eV/Å and the next step promises under 0.03 eV, or once they are under 0.35 eV/Å and two steps have gained under 0.03 eV.", "check_against_measurements": {"summary": "This method failed its comparison with measurements on such contacts. Against published electron barriers of 13 contacts on GaN and AlN, it was 1.16 eV off (root mean square), though studies of n-type and p-type layers differ by more than that among themselves. Within one study, the difference between two contacts was 1.00 eV off, which is worse than the 0.42 eV of predicting none. AlGaN₂, BN, most compounds and interface energies are unchecked. That comparison came before the search was made to favour stoichiometric faces, and a rerun of most of its cases was still worse than predicting none. The calculated gaps of GaN and AlN are 3.15 and 5.61 eV, against a measured 3.43 (Liu et al., MRS Proceedings) and 6.02 (Physical Review B 82, 075208, 2010). So these values are this method's, and aren't known to be a real contact's.", "properties": {}}, "notes": ["on this polar face the barrier is rough, as the potential's slope in the semiconductor's middle is followed in a straight line to the face", "every interface is clean and at 0 K; the search lets the outer 3 to 4 Å of each crystal mix, which for a reactive metal can take up most or all of the contact, as that may be only 11 Å thick", "the search is short and can miss the lowest arrangement, and the barriers have no image lowering or band bending", "the k-mesh is shifted to leave out the zone's centre, so states at a band's very edge aren't sampled; a negative barrier means that the Fermi level lies in the band, and its size is rough", "VASP supplied the band edges' small steps from the k-mesh to the true extrema, and the spin–orbit shift", "in choosing the cells, any more or less N than a stoichiometric face has was priced at whichever end of the semiconductor's range of chemical potentials favours it least", "the search could add or remove outer atoms, so the element that meets the contact needn't be the one that usually ends this face"], "electron_barrier_eV": 3.3, "hole_barrier_eV": 2.31, "hse06_band_gap_eV": 5.61, "interface_energy_J_per_m2": 0.21, "interface_energy_with_no_reservoir_J_per_m2": 0.67, "values_are": "means over the cells", "cells_without_a_result": 0, "barrier_standard_error_eV": 0.19, "barrier_standard_error_is": "from the 0.27 eV by which such a contact's cells usually scatter", "chemical_potentials_against_the_elements_eV": {"Al": -1.63, "N": -1.63, "Hf": 0.0}, "cells": [{"contact_face": "(0001)", "contact_strains_percent": [-2.9, -2.9], "area_angstrom2": 25.1, "formula": "Al27Hf18N28", "electron_barrier_eV": 3.25, "hole_barrier_eV": 2.36, "interface_energy_J_per_m2": 0.23, "rough_electron_barrier_at_the_opposite_face_eV": 0.11, "k_mesh": [6, 6, 1], "largest_force_eV_per_angstrom": 0.056, "relaxation_settled": true, "thickest_mixed_layer_angstrom": 1.3, "contact_atoms": 18, "contact_atoms_over_3.6_angstrom_from_the_semiconductors": 9, "structure_from_the_learned_potential": {"lattice_angstrom": [[-0.0, 5.38, 0.0], [-4.659, -2.69, 0.0], [1.553, 0.879, 37.701]], "species": ["Hf", "Hf", "Hf", "N", "Hf", "Hf", "Hf", "N", "N", "N", "Al", "Al", "Al", "N", "N", "N", "Al", "Al", "Al", "N", "N", "N", "Al", "Al", "Al", "N", "N", "N", "Al", "Al", "Al", "N", "N", "N", "Al", "Al", "Al", "N", "N", "N", "Al", "Al", "Al", "N", "N", "N", "Al", "Al", "Al", "N", "N", "N", "Al", "Al", "Al", "N", "N", "N", "Al", "Al", "Al", "Hf", "Hf", "Hf", "Hf", "Hf", "Hf", "Hf", "Hf", "Hf", "Hf", "Hf", "Hf"], "cartesian_positions_angstrom": [[-1.57, -0.88, -14.713], [-3.103, 1.769, -14.715], [-4.637, -0.881, -14.715], [-3.104, -0.002, -13.379], [-3.106, -1.761, -12.106], [-1.584, 0.877, -12.101], [-4.628, 0.878, -12.104], [-1.552, 2.688, -10.367], [-4.658, -2.691, -10.367], [-3.105, 0.0, -10.36], [-0.004, 1.788, -9.656], [-1.546, 4.478, -9.656], [-3.105, 1.8, -9.655], [-1.553, -0.897, -7.808], [0.0, 1.792, -7.808], [-3.106, 1.792, -7.808], [-3.106, -0.001, -7.157], [-1.554, 2.689, -7.157], [-0.001, -0.001, -7.157], [-3.106, -0.001, -5.296], [-0.0, -0.001, -5.295], [-1.553, 2.689, -5.295], [-0.0, 1.792, -4.66], [-1.553, 4.482, -4.66], [-3.106, 1.792, -4.66], [-0.0, 1.793, -2.781], [-1.553, 4.483, -2.781], [-3.106, 1.793, -2.781], [-3.106, 0.0, -2.193], [0.0, 0.0, -2.193], [-1.553, 2.69, -2.193], [-3.106, 0.0, -0.294], [0.0, 0.0, -0.294], [-1.553, 2.69, -0.294], [-0.0, 1.793, 0.294], [-1.553, 4.483, 0.294], [-3.106, 1.793, 0.294], [-0.0, 1.793, 2.193], [-1.553, 4.483, 2.193], [-3.106, 1.793, 2.193], [-3.106, 0.0, 2.781], [0.0, 0.0, 2.781], [-1.553, 2.69, 2.781], [-3.106, 0.001, 4.69], [-0.0, -0.0, 4.69], [-1.552, 2.69, 4.69], [0.0, 1.793, 5.26], [-1.554, 4.484, 5.26], [-3.106, 1.794, 5.26], [-3.105, 1.795, 7.179], [0.0, 1.794, 7.179], [-1.553, 4.484, 7.179], [-0.0, 0.001, 7.735], [-3.106, 0.002, 7.735], [-1.552, 2.691, 7.735], [-0.002, 0.001, 9.66], [-3.108, 0.001, 9.66], [-1.555, 2.691, 9.66], [-3.108, 1.795, 10.232], [-0.001, 1.795, 10.232], [-1.554, -0.895, 10.232], [-1.546, 2.688, 12.62], [-3.099, -0.002, 12.62], [-4.652, 2.688, 12.621], [-1.549, 0.891, 15.209], [-4.655, 0.891, 15.21], [-3.101, 3.581, 15.21], [-4.661, 2.679, 17.812], [-1.554, 2.678, 17.812], [-3.106, -0.01, 17.812], [-1.549, 4.463, 20.435], [-3.106, 1.78, 20.434], [-4.652, -0.91, 20.431]]}, "structure_relaxed_in_r2scan": {"lattice_angstrom": [[0.0, 5.38, 0.0], [-4.659, -2.69, 0.0], [1.575, 0.88, 37.73]], "species": ["Hf", "Hf", "Hf", "N", "Hf", "Hf", "Hf", "N", "N", "N", "Al", "Al", "Al", "N", "N", "N", "Al", "Al", "Al", "N", "N", "N", "Al", "Al", "Al", "N", "N", "N", "Al", "Al", "Al", "N", "N", "N", "Al", "Al", "Al", "N", "N", "N", "Al", "Al", "Al", "N", "N", "N", "Al", "Al", "Al", "N", "N", "N", "Al", "Al", "Al", "N", "N", "N", "Al", "Al", "Al", "Hf", "Hf", "Hf", "Hf", "Hf", "Hf", "Hf", "Hf", "Hf", "Hf", "Hf", "Hf"], "cartesian_positions_angstrom": [[-1.573, -0.885, -14.685], [-3.115, 1.777, -14.686], [-4.649, -0.88, -14.686], [-3.107, 0.001, -13.35], [-3.104, -1.761, -12.038], [-1.58, 0.879, -12.038], [-4.629, 0.879, -12.037], [-1.552, 2.69, -10.291], [-4.658, -2.69, -10.292], [-3.106, -0.0, -10.297], [-0.003, 1.791, -9.659], [-1.549, 4.481, -9.659], [-3.105, 1.797, -9.659], [-1.553, -0.896, -7.775], [0.001, 1.793, -7.775], [-3.105, 1.792, -7.776], [-3.106, -0.0, -7.169], [-1.552, 2.69, -7.17], [0.0, -0.0, -7.17], [-3.106, -0.0, -5.28], [0.0, -0.0, -5.281], [-1.553, 2.69, -5.281], [0.0, 1.793, -4.671], [-1.553, 4.483, -4.671], [-3.106, 1.793, -4.671], [0.0, 1.793, -2.781], [-1.553, 4.483, -2.781], [-3.106, 1.793, -2.781], [-3.106, 0.0, -2.193], [0.0, 0.0, -2.193], [-1.553, 2.69, -2.193], [-3.106, 0.0, -0.294], [0.0, 0.0, -0.294], [-1.553, 2.69, -0.294], [0.0, 1.793, 0.294], [-1.553, 4.483, 0.294], [-3.106, 1.793, 0.294], [0.0, 1.793, 2.193], [-1.553, 4.483, 2.193], [-3.106, 1.793, 2.193], [-3.106, 0.0, 2.781], [0.0, 0.0, 2.781], [-1.553, 2.69, 2.781], [-3.106, 0.0, 4.669], [-0.001, 0.0, 4.669], [-1.554, 2.69, 4.669], [-0.0, 1.793, 5.278], [-1.554, 4.483, 5.278], [-3.107, 1.793, 5.278], [-3.107, 1.793, 7.168], [-0.001, 1.793, 7.168], [-1.554, 4.483, 7.168], [-0.001, -0.0, 7.776], [-3.107, -0.0, 7.776], [-1.554, 2.69, 7.776], [-0.002, 0.0, 9.666], [-3.108, 0.0, 9.666], [-1.555, 2.69, 9.666], [-3.108, 1.793, 10.3], [-0.002, 1.794, 10.3], [-1.555, -0.896, 10.3], [-1.555, 2.687, 12.754], [-3.106, 0.0, 12.754], [-4.66, 2.689, 12.754], [-1.557, 0.897, 15.272], [-4.664, 0.897, 15.271], [-3.111, 3.588, 15.271], [-4.652, 2.683, 17.9], [-1.544, 2.676, 17.895], [-3.092, -0.005, 17.895], [-1.529, 4.459, 20.494], [-3.087, 1.778, 20.494], [-4.63, -0.911, 20.494]]}}, {"contact_face": "(10-10)", "contact_strains_percent": [6.7, -2.9], "area_angstrom2": 33.4, "formula": "Al36Hf20N37", "electron_barrier_eV": 3.34, "hole_barrier_eV": 2.27, "interface_energy_J_per_m2": 0.19, "rough_electron_barrier_at_the_opposite_face_eV": 0.08, "k_mesh": [6, 6, 1], "largest_force_eV_per_angstrom": 0.057, "relaxation_settled": true, "thickest_mixed_layer_angstrom": 1.3, "contact_atoms": 20, "contact_atoms_over_3.6_angstrom_from_the_semiconductors": 9, "structure_from_the_learned_potential": {"lattice_angstrom": [[6.212, 0.0, 0.0], [-3.106, 5.38, 0.0], [-1.551, -0.898, 35.067]], "species": ["Hf", "Hf", "N", "Hf", "Hf", "Hf", "Hf", "N", "N", "N", "N", "Al", "Al", "Al", "Al", "N", "N", "N", "N", "Al", "Al", "Al", "Al", "N", "N", "N", "N", "Al", "Al", "Al", "Al", "N", "N", "N", "N", "Al", "Al", "Al", "Al", "N", "N", "N", "N", "Al", "Al", "Al", "Al", "N", "N", "N", "N", "Al", "Al", "Al", "Al", "N", "N", "N", "N", "Al", "Al", "Al", "Al", "N", "N", "N", "N", "Al", "Al", "Al", "Al", "N", "N", "N", "N", "Al", "Al", "Al", "Al", "Hf", "Hf", "Hf", "Hf", "Hf", "Hf", "Hf", "Hf", "Hf", "Hf", "Hf", "Hf", "Hf", "Hf"], "cartesian_positions_angstrom": [[-1.548, 4.483, -14.679], [0.013, 1.797, -14.701], [1.555, 2.685, -13.371], [3.081, 3.57, -12.105], [4.659, 0.892, -12.122], [0.027, 3.568, -12.108], [1.554, 0.924, -12.106], [-1.552, 2.694, -10.366], [-3.1, 5.375, -10.367], [-0.004, 5.376, -10.366], [1.554, 2.689, -10.358], [3.111, 1.79, -9.657], [1.554, 4.486, -9.657], [-1.551, 4.481, -9.65], [-0.003, 1.789, -9.657], [3.106, 1.792, -7.81], [1.553, 4.482, -7.809], [0.0, 1.792, -7.81], [-1.553, 4.482, -7.804], [3.106, -0.0, -7.156], [1.553, 2.689, -7.158], [6.211, -0.0, -7.156], [4.658, 2.688, -7.156], [-0.0, -0.001, -5.295], [-1.553, 2.689, -5.295], [3.106, -0.001, -5.295], [1.552, 2.689, -5.296], [1.553, 4.482, -4.659], [3.106, 1.793, -4.659], [-1.553, 4.482, -4.659], [-0.0, 1.793, -4.659], [1.553, 4.483, -2.781], [3.106, 1.793, -2.781], [-1.553, 4.483, -2.781], [-0.0, 1.793, -2.781], [0.0, 0.0, -2.193], [-1.553, 2.69, -2.193], [3.106, 0.0, -2.193], [1.553, 2.69, -2.193], [0.0, 0.0, -0.294], [-1.553, 2.69, -0.294], [3.106, 0.0, -0.294], [1.553, 2.69, -0.294], [1.553, 4.483, 0.294], [3.106, 1.793, 0.294], [-1.553, 4.483, 0.294], [-0.0, 1.793, 0.294], [1.553, 4.483, 2.193], [3.106, 1.793, 2.193], [-1.553, 4.483, 2.193], [-0.0, 1.793, 2.193], [0.0, 0.0, 2.781], [-1.553, 2.69, 2.781], [3.106, 0.0, 2.781], [1.553, 2.69, 2.781], [0.001, 0.0, 4.69], [-1.553, 2.691, 4.69], [3.106, 0.0, 4.69], [1.553, 2.69, 4.69], [1.553, 4.484, 5.26], [3.106, 1.793, 5.26], [-1.553, 4.484, 5.26], [-0.0, 1.794, 5.259], [-1.552, 4.485, 7.179], [0.001, 1.795, 7.177], [1.553, 4.484, 7.178], [3.106, 1.794, 7.179], [0.0, 0.002, 7.734], [-1.552, 2.691, 7.734], [1.553, 2.692, 7.734], [0.001, 5.381, 7.736], [-0.002, 0.002, 9.658], [-1.554, 2.691, 9.659], [1.551, 2.691, 9.658], [-0.002, 5.381, 9.663], [1.553, 4.484, 10.231], [3.104, 1.797, 10.231], [-1.556, 4.484, 10.231], [-0.001, 1.795, 10.232], [3.112, -0.002, 12.611], [1.561, 2.689, 12.623], [3.113, 5.376, 12.623], [4.665, 2.688, 12.622], [1.558, 0.894, 15.212], [0.005, 3.582, 15.21], [3.111, 3.583, 15.219], [4.663, 0.892, 15.208], [1.563, 2.688, 17.811], [0.007, 5.374, 17.768], [3.113, 5.376, 17.809], [4.665, 2.686, 17.808], [0.004, 3.57, 20.367], [1.55, 0.902, 20.37]]}, "structure_relaxed_in_r2scan": {"lattice_angstrom": [[6.212, 0.0, 0.0], [-3.106, 5.38, 0.0], [-1.554, -0.895, 35.116]], "species": ["Hf", "Hf", "N", "Hf", "Hf", "Hf", "Hf", "N", "N", "N", "N", "Al", "Al", "Al", "Al", "N", "N", "N", "N", "Al", "Al", "Al", "Al", "N", "N", "N", "N", "Al", "Al", "Al", "Al", "N", "N", "N", "N", "Al", "Al", "Al", "Al", "N", "N", "N", "N", "Al", "Al", "Al", "Al", "N", "N", "N", "N", "Al", "Al", "Al", "Al", "N", "N", "N", "N", "Al", "Al", "Al", "Al", "N", "N", "N", "N", "Al", "Al", "Al", "Al", "N", "N", "N", "N", "Al", "Al", "Al", "Al", "Hf", "Hf", "Hf", "Hf", "Hf", "Hf", "Hf", "Hf", "Hf", "Hf", "Hf", "Hf", "Hf", "Hf"], "cartesian_positions_angstrom": [[-1.549, 4.48, -14.664], [0.005, 1.795, -14.65], [1.556, 2.688, -13.347], [3.084, 3.573, -12.038], [4.658, 0.897, -12.038], [0.024, 3.572, -12.043], [1.553, 0.922, -12.038], [-1.554, 2.697, -10.297], [-3.1, 5.376, -10.296], [-0.006, 5.376, -10.297], [1.553, 2.689, -10.285], [3.108, 1.792, -9.66], [1.552, 4.485, -9.661], [-1.553, 4.483, -9.652], [-0.002, 1.792, -9.661], [3.107, 1.792, -7.776], [1.553, 4.484, -7.777], [-0.001, 1.793, -7.777], [-1.553, 4.483, -7.771], [3.107, 0.0, -7.168], [1.553, 2.69, -7.172], [6.211, 0.0, -7.169], [4.659, 2.689, -7.168], [-0.0, 0.0, -5.28], [-1.553, 2.69, -5.28], [3.106, -0.0, -5.28], [1.553, 2.69, -5.282], [1.553, 4.483, -4.671], [3.106, 1.793, -4.671], [-1.553, 4.483, -4.671], [0.0, 1.793, -4.67], [1.553, 4.483, -2.781], [3.106, 1.793, -2.781], [-1.553, 4.483, -2.781], [0.0, 1.793, -2.781], [0.0, 0.0, -2.193], [-1.553, 2.69, -2.193], [3.106, 0.0, -2.193], [1.553, 2.69, -2.193], [0.0, 0.0, -0.294], [-1.553, 2.69, -0.294], [3.106, 0.0, -0.294], [1.553, 2.69, -0.294], [1.553, 4.483, 0.294], [3.106, 1.793, 0.294], [-1.553, 4.483, 0.294], [0.0, 1.793, 0.294], [1.553, 4.483, 2.193], [3.106, 1.793, 2.193], [-1.553, 4.483, 2.193], [0.0, 1.793, 2.193], [0.0, 0.0, 2.781], [-1.553, 2.69, 2.781], [3.106, 0.0, 2.781], [1.553, 2.69, 2.781], [0.0, 0.0, 4.669], [-1.553, 2.69, 4.669], [3.106, 0.0, 4.669], [1.553, 2.69, 4.669], [1.553, 4.483, 5.28], [3.106, 1.793, 5.28], [-1.553, 4.483, 5.28], [0.0, 1.793, 5.28], [-1.552, 4.483, 7.169], [0.0, 1.793, 7.168], [1.553, 4.483, 7.169], [3.106, 1.793, 7.169], [0.0, 0.0, 7.779], [-1.552, 2.69, 7.779], [1.553, 2.69, 7.779], [0.0, 5.38, 7.781], [0.0, 0.001, 9.67], [-1.552, 2.69, 9.67], [1.553, 2.69, 9.67], [0.0, 5.38, 9.672], [1.554, 4.483, 10.306], [3.106, 1.795, 10.305], [-1.554, 4.483, 10.305], [0.0, 1.794, 10.306], [3.107, 0.0, 12.777], [1.555, 2.69, 12.784], [3.108, 5.379, 12.784], [4.66, 2.69, 12.783], [1.558, 0.895, 15.272], [0.0, 3.591, 15.272], [3.109, 3.586, 15.269], [4.656, 0.896, 15.272], [1.558, 2.698, 17.939], [-0.002, 5.382, 17.921], [3.102, 5.374, 17.94], [4.652, 2.695, 17.936], [-0.0, 3.583, 20.466], [1.547, 0.902, 20.466]]}}], "notes_on_the_results": {"notes": ["in cell 2 part of the thin contact has sheared or left its crystal's sites, and the interface energy includes what that gained", "the search could add or remove atoms at the chemical potentials given, as if from a reservoir, and the interface energy includes what that gained; had the two crystals been their only source, with pure elements left over, the same cells would give 0.67 J/m², or less if those elements reacted in turn"]}, "run_times": ["structure search with the learned potential PET-MAD, 3 runs (73 to 169 atoms): 406 to 847 s each on 16 vCPUs (AMD EPYC).", "r²SCAN relaxation of a contact's cell in our DFT code, 2 runs (73 to 93 atoms): 224 to 375 s each on 16 vCPUs (Intel Xeon).", "r²SCAN single point of a contact's cell in our DFT code, 2 runs (73 to 93 atoms): 115 to 284 s each on 16 vCPUs (Intel Xeon).", "r²SCAN single point of the bulk semiconductor in our DFT code (4 atoms): 5 s on 16 vCPUs (Intel Xeon).", "r²SCAN single points of the bulk references in our DFT code, 2 runs (2 to 4 atoms): 5 to 6 s each on 8 vCPUs (AMD EPYC, Intel Xeon).", "r²SCAN single points of the bulk references in our DFT code, 2 runs (1 to 2 atoms): 4 to 7 s each on 16 vCPUs (AMD EPYC)."]}